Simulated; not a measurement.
{"formula": "ZrPd5Zn", "space_group": "P4/mmm", "property": "plasma frequency and Fermi velocity", "method": {"name": "r²SCAN", "program": "The DFT code and BoltzTraP2 26.3.1", "known_error": "In our tests on 28 metals, its plasma frequencies missed the measured ones by 13% in the median and were mostly too high, most of all in the magnets Fe and FeSn, at 1.7 and 2.6 times the measured."}, "notes": ["BoltzTraP2 interpolated the bands from 440 irreducible k-points. The sums over the Fermi surface are at 300 K, without spin–orbit coupling. The plasma frequency is Drude's, unscreened. All electrons are taken to have one mean free path λ, which isn't calculated. Correlations that make electrons heavier are left out."], "structure": {"cell": {"a": 4.038, "c": 6.93}, "sites": [["Zr", "1a", 0, 0, 0], ["Pd", "1c", 0.5, 0.5, 0], ["Pd", "4i", 0, 0.5, 0.2799], ["Zn", "1d", 0.5, 0.5, 0.5]], "relaxed_in": "r²SCAN", "starting_structure": "a calculated one from the Alexandria database"}, "values": {"plasma_frequency_eV": 4.32, "rms_fermi_velocity_1e5_m_per_s": 5.78, "resistivity_times_mean_free_path_1e-16_ohm_m2": 16.1, "lowest_plasma_frequency_eV": 4.17, "highest_plasma_frequency_eV": 4.38, "resistivity_times_mean_free_path_along_best_axis_1e-16_ohm_m2": 15.6, "resistivity_times_mean_free_path_along_worst_axis_1e-16_ohm_m2": 17.1}, "ground_state": {"method": "r²SCAN", "program": "dft", "energy_above_hull_meV_per_atom": 83, "magnetic_order": "none"}, "notes_on_the_results": {"notes": ["The plasma frequency is 4.38 eV in the ab plane and 4.17 along c, with a root mean square of 4.32. On their own k-mesh, these sums have 0.34 states per eV and atom at the Fermi level.", "The resistivity times λ is 15.6 × 10⁻¹⁶ Ω m² in the ab plane and 17.1 along c, with a harmonic mean of 16.1."]}, "run_times": {"this_property": ["r²SCAN single point with band energies, 2 runs (7 atoms, 384 k-points): 14 s (bands at 75 k-points) and 22 s (bands at 180 k-points) on 4 vCPUs (Intel Xeon).", "r²SCAN single point with band energies, 3 runs (7 atoms, 384 k-points): from 6 s to 15 s (both of those: bands at 320 k-points) on 16 vCPUs, summing to 28 s.", "BoltzTraP2, band interpolation and Boltzmann transport, 3 runs (7 atoms, 5 bands): from 8 s (75 irreducible k-points) to 10 s (440 irreducible k-points) on 4 vCPUs (AMD EPYC), summing to 28 s.", "Together these used 12 vCPU-minutes."]}}